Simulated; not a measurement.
{"formula": "Pd15P2", "space_group": "R-3", "property": "electric field gradients and quadrupole couplings", "method": {"name": "r²SCAN", "program": "dft", "known_error": "In our tests on 74 crystals, 83 quadrupole couplings of various elements lay typically 10% from the measured ones, and within 25% four times in five, though small ones can be far off."}, "notes": ["The gradients are for atoms at rest. Vzz is the tensor's principal value of largest size. A site's number counts its element's sites in the structure's order."], "values": {"sites": {"Pd1": {"Vzz_1e21_V_per_m2": null}, "Pd2": {"Vzz_1e21_V_per_m2": null}, "Pd3": {"Vzz_1e21_V_per_m2": null}, "Pd4": {"Vzz_1e21_V_per_m2": null}, "P": {"Vzz_1e21_V_per_m2": -2.31, "asymmetry": 0.0, "Vzz_axis": "along c"}}}, "structure": {"cell": {"a": 7.161, "c": 17.172}, "sites": [["Pd", "3a", 0, 0, 0], ["Pd", "6c", 0, 0, 0.4208], ["Pd", "18f", 0.0219, 0.2583, 0.7043], ["Pd", "18f", 0.0524, 0.7882, 0.1308], ["P", "6c", 0, 0, 0.2154]], "relaxed_in": "r²SCAN", "starting_structure": "a measured one from the Crystallography Open Database"}, "ground_state": {"method": "r²SCAN", "program": "dft", "energy_above_hull_meV_per_atom": 3, "magnetic_order": "none"}, "notes_on_the_results": {"notes": ["In 10²¹ V/m², Vzz comes out as −1.03 (asymmetry 0.00) at Pd1, −0.7 (asymmetry 0.00) at Pd2, +7.81 (asymmetry 0.22) at Pd3 and +8.22 (asymmetry 0.29) at Pd4. That isn't given as a value, since it's what is left of large parts that cancel, on which our codes have disagreed.", "By Löwdin's projections, P's p orbital along the axis of Vzz holds 1.12 electrons, and the two across it 1.07 each on average. These counts move charge from anions to cations, so they compare only between sites with like neighbours, and to about 0.03 electron. In our tests an imbalance of under 0.2 electron followed the gradient poorly."]}, "run_times": {"this_property": ["r²SCAN single point with electric field gradients, 2 runs (17 atoms): 12 s (7×7×7 k-mesh) and 18 s (9×9×9 k-mesh) on 16 vCPUs (AMD EPYC).", "r²SCAN single point (17 atoms, 7×7×7 k-mesh): 20 s on 16 vCPUs (AMD EPYC).", "Together these used 13 vCPU-minutes."]}}